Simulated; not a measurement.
{"material": "amorphous SiO₂/largely crystalline HfO₂ with an oxide layer of 50% Nb and 50% Tl", "family": "dipole layers between amorphous silica and largely crystalline hafnia", "design": {"dopant": "Nb", "codopant": "Tl", "share": 50}, "added_cations_1e14_per_cm2": {"Nb": 3.63, "Tl": 3.63}, "method": "Learned potentials made this structure. NEP89 quenched the two films, and PET-MAD relaxed them, and then, with every mass set to 25 u, melted the middle of the stack at 5000 K, held it at 3200 K for 4.5 ps, cooled it to 1400 K in 9 ps and then to 100 K, and relaxed it. r²SCAN at 500 eV (PAW, Γ point, dipole correction) then relaxed it for up to 12 steps, towards 0.12 eV/Å. Atoms tagged 0 stayed where the potentials put them, and those tagged 2 moved as one body. The undoped stacks' and crystalline oxides' values were calculated beforehand in the DFT code, with the same PAW files. A threshold shift is the vacuum step of a blank, which is the same stack with a layer of HfO₂, less this stack's.", "check_against_measurements": "This method missed its check: for six elements, differences between mean shifts were 0.32 V off, where 0.25 was allowed and predicting no change gives 0.44. That supports a large change's direction, and not its size. The other quantities are unchecked. No measured shift was compared for Nb. No measured shift was compared for Tl.", "limits": "There is no silicon channel, gate metal or fixed charge, and the layer was put at the interface by hand. The potentials have no explicit long-range electrostatics. PET-MAD's energies favour large dipoles more than r²SCAN's do, so it probably exaggerates differences between layers. The slab's free faces can set its gap. The melt's height is fixed by an assumed volume for each oxide, which the added thickness mostly repeats.", "note": "This is one small glass. Its step scatters from glass to glass by 0.6 to 1.2 V, depending on the layer, so only the mean of many is a prediction. A state's shares are as the DFT code divides it among the atoms, and another division would give other shares.", "zero_of_the_shifts": "The blank only adds HfO₂ to HfO₂, which should shift nothing, yet its vacuum step lies 0.26 ± 0.05 V from that of the stack with no layer, for an unknown cause. So the zero of these shifts is unsure by about that much, and those from the blank were mostly more negative than the measured ones.", "threshold_shift_of_all_cells_V": {"mean": -0.577, "standard_error": 0.077, "cells": 125, "mean_from_the_stack_with_no_layer": -0.313}, "r2SCAN": {"vacuum_step_hafnia_less_silica_eV": -0.857, "slab_gap_eV": 3.679, "highest_filled_state_shares": {"O": 0.82, "Si": 0.0, "Hf": 0.03, "Tl": 0.13, "Nb": 0.01}, "lowest_empty_state_shares": {"O": 0.34, "Si": 0.02, "Hf": 0.01, "Tl": 0.01, "Nb": 0.61}, "threshold_shift_V": -0.512, "largest_force_left_eV_per_angstrom": 0.114, "dopants": {"Nb": {"effective_coordination_number": 4.85, "oxygen_bond_angstrom": 1.94, "share_of_its_oxygens_on_Si": 0.45, "share_of_its_oxygens_on_Hf": 0.45}, "Tl": {"effective_coordination_number": 5.11, "oxygen_bond_angstrom": 2.863, "share_of_its_oxygens_on_Si": 0.55, "share_of_its_oxygens_on_Hf": 0.45}}, "Si_O_Si_bridges": 42, "oxygens_on_one_Si": 12, "O_O_bonds": 0}, "structure_from_the_learned_potentials": {"cell_angstrom": [10.5, 10.5, 29.0], "elements": "O O Si O O O O Si Si O O Si O O O Si O O Si Si Si O O Si O O O Si O O Si Si O O O O O Si Si O O O Si Si O O Si O O Si O O O O O O O O O Si O Si Si O O O O Si Si O O Si Hf O O O Hf Hf O O O Hf O Hf O Hf Hf O O Hf Hf O O O O Hf O O O O Hf Hf O Hf Hf O O O O O O O O O Hf Hf Hf Hf O O O O O Hf O O Hf O O O O Hf O O O Hf Hf O O O Hf O O O Tl Tl Nb O O O O Nb Tl O O O Nb Tl O O O Nb O O", "tags": "10001011101011000110110111110011001110110101000100010101111001010000100011221212111121222222212221121212211211221112122212211111111212221122122111111111111111111111", "positions_angstrom": [[9.153, 4.395, 11.554], [0.514, 7.755, 7.822], [7.578, 5.099, 5.86], [5.448, 2.96, 7.214], [8.077, 9.551, 12.855], [6.96, 9.418, 5.643], [10.474, 8.562, 12.6], [9.437, 5.957, 11.247], [3.326, 0.11, 9.318], [1.35, 4.02, 5.276], [0.144, 7.756, 17.535], [0.034, 3.964, 6.26], [0.105, 2.802, 10.044], [1.656, 7.337, 14.222], [3.249, 5.728, 5.506], [6.077, 6.374, 8.114], [7.47, 6.648, 5.286], [9.959, 6.212, 9.715], [9.462, 1.702, 9.807], [3.808, 7.034, 6.27], [6.831, 2.493, 10.95], [8.04, 2.517, 9.868], [5.039, 7.69, 5.441], [8.038, 0.173, 11.704], [0.196, 6.037, 12.354], [9.447, 0.608, 11.043], [5.707, 1.615, 10.176], [5.302, 4.906, 10.412], [6.71, 7.757, 7.547], [0.316, 5.029, 7.452], [6.083, 0.184, 9.487], [2.633, 8.539, 14.825], [4.504, 6.445, 7.644], [2.979, 3.756, 7.347], [4.241, 1.498, 12.821], [2.709, 0.216, 10.79], [8.419, 7.109, 11.79], [4.164, 3.02, 8.171], [1.066, 7.374, 12.728], [9.743, 1.383, 14.648], [4.05, 3.232, 5.023], [2.03, 6.111, 9.219], [5.555, 2.891, 5.608], [8.917, 8.167, 12.989], [9.461, 0.794, 8.454], [3.743, 1.508, 8.58], [9.966, 0.881, 6.924], [4.741, 9.777, 9.484], [0.534, 10.145, 6.612], [2.902, 4.169, 5.756], [2.411, 9.718, 8.351], [6.222, 6.033, 9.679], [6.595, 4.036, 5.096], [6.222, 3.952, 11.343], [0.008, 2.388, 6.648], [0.42, 3.603, 13.858], [2.219, 7.317, 11.578], [4.178, 5.854, 11.098], [4.069, 7.841, 15.089], [0.559, 6.25, 8.463], [9.084, 4.483, 5.694], [0.62, 2.256, 14.784], [1.488, 8.949, 7.266], [4.469, 3.968, 9.425], [8.576, 0.774, 6.114], [6.12, 1.372, 5.433], [6.996, 5.216, 7.395], [7.029, 0.372, 6.369], [2.587, 5.961, 10.734], [2.605, 8.134, 6.38], [6.599, 0.377, 7.993], [6.583, 7.89, 5.923], [4.082, 7.414, 19.864], [2.824, 9.034, 20.223], [6.44, 5.564, 23.969], [1.521, 0.316, 22.163], [4.144, 3.65, 19.732], [2.632, 9.063, 22.445], [5.715, 6.935, 18.767], [9.298, 3.814, 21.964], [2.786, 0.356, 18.304], [5.07, 7.287, 16.734], [8.173, 9.115, 20.367], [9.728, 4.001, 19.903], [3.998, 2.066, 23.933], [1.67, 9.084, 18.121], [0.046, 0.312, 23.55], [4.051, 0.316, 21.969], [9.246, 2.065, 23.924], [2.635, 2.065, 22.453], [7.882, 5.563, 22.441], [9.245, 5.568, 23.92], [6.441, 9.059, 23.969], [0.755, 3.808, 18.519], [1.189, 2.064, 23.977], [5.296, 0.31, 23.554], [4.048, 3.813, 21.969], [3.301, 7.728, 17.964], [3.176, 3.053, 18.041], [6.767, 3.811, 22.162], [6.854, 9.165, 18.728], [5.295, 7.311, 23.547], [8.628, 5.73, 16.659], [5.296, 3.812, 23.555], [7.884, 2.063, 22.446], [8.132, 5.585, 20.235], [5.694, 0.378, 18.291], [1.518, 3.814, 22.163], [6.648, 8.489, 16.739], [8.197, 7.5, 18.422], [9.296, 7.312, 21.958], [6.768, 0.312, 22.159], [3.374, 5.526, 20.198], [7.137, 9.988, 10.505], [6.946, 2.117, 18.727], [0.043, 3.813, 23.552], [8.904, 7.716, 16.452], [2.632, 5.565, 22.447], [1.188, 5.566, 23.971], [9.3, 0.317, 21.962], [0.251, 0.509, 18.024], [4.046, 7.311, 21.963], [6.441, 2.06, 23.973], [4.217, 0.324, 19.799], [8.121, 1.958, 20.348], [0.2, 2.022, 20.067], [9.593, 0.282, 19.895], [2.776, 2.066, 20.289], [5.965, 5.622, 16.497], [7.741, 1.931, 16.646], [2.842, 9.515, 13.517], [0.043, 7.313, 23.544], [0.248, 9.077, 19.786], [1.515, 7.314, 22.152], [3.998, 9.061, 23.919], [7.882, 9.062, 22.439], [7.265, 5.453, 18.194], [5.358, 9.11, 20.078], [6.766, 7.313, 22.152], [1.19, 9.06, 23.969], [9.625, 7.36, 19.869], [9.247, 9.064, 23.914], [3.996, 5.566, 23.924], [0.205, 5.763, 19.982], [5.089, 8.371, 12.207], [7.747, 4.313, 14.787], [9.325, 0.976, 16.516], [8.775, 7.485, 14.416], [7.322, 1.565, 12.207], [1.999, 1.491, 14.439], [9.09, 9.738, 16.079], [2.683, 0.771, 12.682], [4.163, 1.288, 16.055], [5.349, 2.01, 20.126], [5.864, 3.96, 18.675], [1.212, 1.941, 12.107], [0.499, 3.595, 11.85], [1.184, 5.36, 16.651], [2.011, 9.272, 16.097], [8.229, 0.247, 18.415], [2.019, 4.545, 11.308], [1.529, 2.129, 18.553], [0.572, 2.382, 16.427], [8.39, 3.71, 18.444]]}, "structure_after_r2SCAN": {"cell_angstrom": [10.5, 10.5, 29.0], "elements": "O O Si O O O O Si Si O O Si O O O Si O O Si Si Si O O Si O O O Si O O Si Si O O O O O Si Si O O O Si Si O O Si O O Si O O O O O O O O O Si O Si Si O O O O Si Si O O Si Hf O O O Hf Hf O O O Hf O Hf O Hf Hf O O Hf Hf O O O O Hf O O O O Hf Hf O Hf Hf O O O O O O O O O Hf Hf Hf Hf O O O O O Hf O O Hf O O O O Hf O O O Hf Hf O O O Hf O O O Tl Tl Nb O O O O Nb Tl O O O Nb Tl O O O Nb O O", "tags": "10001011101011000110110111110011001110110101000100010101111001010000100011221212111121222222212221121212211211221112122212211111111212221122122111111111111111111111", "positions_angstrom": [[9.144, 4.394, 11.532], [0.514, 7.755, 7.822], [7.578, 5.099, 5.86], [5.448, 2.96, 7.214], [8.086, 9.555, 12.834], [6.96, 9.418, 5.643], [10.469, 8.574, 12.504], [9.423, 5.95, 11.213], [3.331, 0.107, 9.314], [1.35, 4.02, 5.276], [0.216, 7.72, 17.408], [0.034, 3.964, 6.26], [0.095, 2.823, 10.009], [1.654, 7.369, 14.147], [3.249, 5.728, 5.506], [6.077, 6.374, 8.114], [7.47, 6.648, 5.286], [9.955, 6.2, 9.688], [9.454, 1.719, 9.797], [3.808, 7.034, 6.27], [6.822, 2.495, 10.947], [8.024, 2.52, 9.853], [5.039, 7.69, 5.441], [8.045, 0.191, 11.698], [0.199, 6.047, 12.295], [9.45, 0.642, 11.044], [5.704, 1.616, 10.171], [5.309, 4.911, 10.405], [6.71, 7.757, 7.547], [0.316, 5.029, 7.452], [6.084, 0.184, 9.488], [2.666, 8.548, 14.734], [4.504, 6.445, 7.644], [2.979, 3.756, 7.347], [4.299, 1.528, 12.757], [2.702, 0.217, 10.771], [8.41, 7.117, 11.719], [4.164, 3.02, 8.171], [1.06, 7.393, 12.656], [9.785, 1.33, 14.521], [4.05, 3.232, 5.023], [2.041, 6.121, 9.188], [5.555, 2.891, 5.608], [8.922, 8.168, 12.911], [9.461, 0.794, 8.454], [3.743, 1.508, 8.58], [9.966, 0.881, 6.924], [4.745, 9.777, 9.475], [0.534, 10.145, 6.612], [2.902, 4.169, 5.756], [2.411, 9.718, 8.351], [6.238, 6.027, 9.671], [6.595, 4.036, 5.096], [6.216, 3.956, 11.344], [0.008, 2.388, 6.648], [0.413, 3.606, 13.8], [2.225, 7.337, 11.525], [4.189, 5.872, 11.075], [4.09, 7.81, 14.971], [0.559, 6.25, 8.463], [9.084, 4.483, 5.694], [0.63, 2.243, 14.701], [1.488, 8.949, 7.266], [4.479, 3.976, 9.415], [8.576, 0.774, 6.114], [6.12, 1.372, 5.433], [6.996, 5.216, 7.395], [7.029, 0.372, 6.369], [2.602, 5.973, 10.702], [2.605, 8.134, 6.38], [6.599, 0.377, 7.993], [6.583, 7.89, 5.923], [4.13, 7.386, 19.73], [2.861, 9.008, 20.08], [6.47, 5.538, 23.836], [1.551, 0.29, 22.03], [4.174, 3.638, 19.597], [2.662, 9.037, 22.312], [5.758, 6.906, 18.635], [9.328, 3.788, 21.832], [2.819, 0.346, 18.175], [5.111, 7.25, 16.609], [8.203, 9.09, 20.23], [9.759, 3.971, 19.779], [4.028, 2.04, 23.8], [1.724, 9.062, 18.02], [0.075, 0.287, 23.417], [4.081, 0.291, 21.836], [9.276, 2.04, 23.791], [2.665, 2.04, 22.321], [7.912, 5.537, 22.308], [9.275, 5.543, 23.787], [6.471, 9.033, 23.836], [0.78, 3.782, 18.402], [1.219, 2.038, 23.844], [5.326, 0.284, 23.421], [4.078, 3.787, 21.837], [3.342, 7.694, 17.839], [3.199, 3.05, 17.914], [6.797, 3.786, 22.029], [6.887, 9.146, 18.593], [5.325, 7.285, 23.414], [8.689, 5.69, 16.547], [5.326, 3.786, 23.422], [7.914, 2.037, 22.314], [8.169, 5.566, 20.098], [5.718, 0.355, 18.164], [1.548, 3.788, 22.031], [6.677, 8.454, 16.612], [8.241, 7.48, 18.291], [9.325, 7.287, 21.825], [6.798, 0.286, 22.027], [3.408, 5.502, 20.062], [7.157, 10.006, 10.493], [6.973, 2.102, 18.601], [0.073, 3.788, 23.42], [8.977, 7.681, 16.344], [2.662, 5.54, 22.314], [1.218, 5.54, 23.838], [9.33, 0.292, 21.829], [0.274, 0.496, 17.911], [4.076, 7.285, 21.83], [6.47, 2.034, 23.84], [4.251, 0.3, 19.669], [8.156, 1.927, 20.208], [0.242, 1.989, 19.967], [9.616, 0.252, 19.769], [2.811, 2.049, 20.154], [6.014, 5.596, 16.352], [7.764, 1.91, 16.522], [2.894, 9.536, 13.447], [0.073, 7.287, 23.412], [0.277, 9.054, 19.665], [1.545, 7.288, 22.02], [4.028, 9.036, 23.787], [7.912, 9.037, 22.306], [7.315, 5.427, 18.062], [5.394, 9.084, 19.945], [6.796, 7.287, 22.019], [1.22, 9.035, 23.836], [9.657, 7.334, 19.751], [9.277, 9.038, 23.782], [4.026, 5.54, 23.792], [0.231, 5.734, 19.852], [5.093, 8.359, 12.273], [7.805, 4.272, 14.678], [9.347, 0.945, 16.4], [8.808, 7.448, 14.319], [7.319, 1.574, 12.203], [2.044, 1.529, 14.387], [9.154, 9.696, 15.968], [2.735, 0.817, 12.648], [4.29, 1.417, 15.967], [5.377, 1.993, 19.984], [5.894, 3.951, 18.548], [1.268, 1.982, 12.039], [0.511, 3.615, 11.813], [1.293, 5.355, 16.579], [2.063, 9.284, 16.008], [8.26, 0.22, 18.277], [2.038, 4.567, 11.278], [1.55, 2.104, 18.451], [0.543, 2.363, 16.336], [8.426, 3.678, 18.323]]}, "run_times": ["melt and quench of 2 cells with the learned potential PET-MAD, 64 runs (164 atoms): 2,164 to 11,485 s each on 4 vCPUs (AMD EPYC, Intel Xeon).", "r²SCAN relaxation, 126 runs (164 atoms): 118 to 1,470 s each on 16 vCPUs (AMD EPYC, Intel Xeon).", "HSE06 single point, 4 runs (164 atoms): 446 to 1,003 s each on 16 vCPUs (AMD EPYC, Intel Xeon)."]}